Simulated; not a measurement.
{"formula": "NaBiSi2O6", "space_group": "C2/c", "property": "effective masses", "method": {"name": "r²SCAN without spin–orbit coupling or phonons, as the bare bands' conductivity masses, averaged over each edge's carriers at 300 K", "program": "The DFT code and BoltzTraP2 26.3.1"}, "notes": ["A carrier's mass is the harmonic mean over directions.", "The distance to the next band is the least at one k-point, among the states within 0.1 eV of the edge.", "Spin–orbit coupling on its heavy atoms can change the masses markedly.", "Coordinates of k are in the reciprocal axes of the conventional cell.", "The remaining notes are on the crystal's structure and ground state.", "With spin–orbit coupling a gap in r²SCAN is usually too narrow, so it needn't be nearer the real one than the gap without."], "caution": "Some of these results are doubtful; see the notes after them.", "values": {"electron_mass_mₑ": 1.0, "electron_masses_by_direction_mₑ": {"at 25° from c": 0.64, "along b": 1.1, "at 9° from [101]": 2.3}, "electron_density_of_states_mass_mₑ": 1.1, "effective_density_of_conduction_states_at_300_K_per_cm3": 2.8e+19, "conduction_bottom_at": "zone-boundary point k = (1, 0, 0)", "distance_to_the_next_conduction_band_eV": 0.55, "hole_mass_mₑ": 4.5, "hole_masses_by_direction_mₑ": {"along c": 2.6, "normal to the bc plane": 6.0, "along b": 8.2}, "hole_density_of_states_mass_mₑ": 4.3, "effective_density_of_valence_states_at_300_K_per_cm3": 2.2e+20, "valence_top_at": "zone-boundary point k = (1, 0, 0)", "distance_to_the_next_valence_band_eV": 0.1}, "structure": {"cell": {"a": 10.293, "b": 9.545, "c": 5.282, "beta": 103.63}, "sites": [["Na", "4e", 0, 0.0895, 0.25], ["Bi", "4e", 0, 0.7136, 0.25], ["Si", "8f", 0.2211, 0.4072, 0.2565], ["O", "8f", 0.1179, 0.1133, 0.67], ["O", "8f", 0.1351, 0.2693, 0.1655], ["O", "8f", 0.1792, 0.4772, 0.5136]], "relaxed_in": "r²SCAN", "starting_structure": "a calculated one from the Alexandria database"}, "ground_state": {"method": "r²SCAN", "program": "dft", "energy_above_hull_meV_per_atom": 20, "magnetic_order": "none"}, "notes_on_the_results": {"notes": ["The remaining notes are on the crystal's structure and ground state.", "Without spin–orbit coupling, a wide gap in r²SCAN of an oxide of Bi is typically within about 10% of the measured edge of absorption."], "on_the_method": {"known_error": "We have no test on bands as narrow as its holes', whose masses depend strongly on the functional, and whose real carriers often hop as small polarons."}}, "run_times": {"this_property": ["r²SCAN single point with band energies, 5 runs (20 atoms, 40 k-points): from 5 s (bands at 66 k-points) to 38 s (bands at 320 k-points) on 16 vCPUs, summing to 99 s.", "BoltzTraP2, band interpolation and Boltzmann transport (20 atoms, 4 bands, 519 irreducible k-points): 6 s on 4 vCPUs (Intel Xeon).", "Together these used 27 vCPU-minutes."]}}